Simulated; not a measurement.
{"formula": "CaCuP2", "space_group": "Fmm2", "property": "relaxed structure and formation energy", "method": {"name": "r²SCAN", "program": "dft", "known_error": "On compounds other than oxides and halides in our tests, it missed measured formation enthalpies by 0.06 eV per atom and volumes by 1.6% on average. Its competing phases and elements may have used any of our builds. Put on one zero, their energies agreed within 0.13 meV per atom in nine of ten, but about one magnetic run in fifty ended in another state."}, "notes": ["A learned potential took the relaxation's first steps, and DFT finished it. No distortion of lower symmetry was looked for, except any that an order of spins or orbitals brings, so the crystal may be unstable against one.", "The hull is built from a list of measured and predicted phases of these elements, in the same method. Most of those were relaxed by a learned potential and then loosely by DFT, which in a few left the potential's cell as it was.", "In our tests the cohesive energies of 22 transition metals missed by 0.4 eV per atom on average, and a compound carries its elements' errors in proportion.", "The states at the Fermi level are averaged over about 0.1 eV.", "A label such as P1 counts that element's sites, in the structure's order.", "The formation energy is relative to fcc Ca, fcc Cu and black P (measured enthalpies usually start from red P or else from white P, which lies higher).", "Our list of phases has no other structure of this formula, so none was compared."], "structure": {"cell": {"a": 5.306, "b": 20.73, "c": 5.224}, "sites": [["Ca", "8c", 0, 0.1164, 0], ["Cu", "8b", 0.25, 0.25, 0.2486], ["P", "8c", 0, 0.1813, 0.4987], ["P", "8d", 0.2065, 0, 0.7186]], "relaxed_in": "r²SCAN", "before_relaxation": {"source": "a calculated one from the Alexandria database", "space_group": "Fmm2", "cell": {"a": 5.324, "b": 20.879, "c": 5.219}, "sites": [["Ca", "8c", 0, 0.1159, 0], ["Cu", "8b", 0.25, 0.25, 0.2491], ["P", "8c", 0, 0.1803, 0.499], ["P", "8d", 0.2079, 0, 0.7189]]}}, "values": {"formation_energy_eV_per_atom": -0.692, "energy_above_hull_meV_per_atom": 97, "cohesive_energy_eV_per_atom": 3.88, "band_gap_eV": 0.0, "states_at_fermi_level_per_eV_per_atom": 0.42, "unenhanced_sommerfeld_coefficient_mJ_per_K2_per_mol_of_atoms": 0.98, "density_g_per_cm3": 3.83, "volume_Å3_per_atom": 17.95, "magnetic_order": "none", "dimensions_of_bonding": 3, "is_polar": true, "nearest_neighbours_Å": {"P–P": 2.19, "Cu–P": 2.34, "Ca–P": 2.93}, "neighbours": {"Ca": "8 P at 2.93 to 3.09 Å", "Cu": "4 P at 2.34 Å and 4 Cu (2 at 2.61 and 2 at 2.65 Å) [CuP₄ tetrahedron, angles 105 to 112°]", "P1": "4 Cu at 2.34 Å and 4 Ca (1 at 2.93, 1 at 2.94 and 2 at 2.97 Å)", "P2": "1 P at 2.19 Å and 4 Ca (2 at 3.03 and 2 at 3.09 Å)"}, "shortest_distances_of_other_pairs_Å": {"Ca–Cu": 3.33, "Ca–Ca": 3.72}, "lowest_mixture_of_other_formulas": [{"formula": "Ca2Cu3P4", "space_group": "Ibam", "share_of_atoms": 0.75, "formation_energy_eV_per_atom": -0.733, "structure_is_from": "OQMD"}, {"formula": "Ca5P8", "space_group": "C2/m", "share_of_atoms": 0.155, "formation_energy_eV_per_atom": -1.081, "structure_is_from": "the Materials Project"}, {"formula": "CaP3", "space_group": "P-1", "share_of_atoms": 0.095, "formation_energy_eV_per_atom": -0.753, "structure_is_from": "the Materials Project"}], "energy_above_that_mixture_meV_per_atom": 97}, "notes_on_the_results": {"notes": ["Through its 8 P, Ca shares faces with 5 Ca, edges with 4 Cu, and corners with 8 Ca and 8 Cu. Through its 4 P, Cu shares edges with 4 Ca and 4 Cu, and corners with 8 Ca and 4 Cu (Cu–P–Cu 105°).", "No lower state came from starting with parallel or opposed spins."]}, "run_times": {"relaxation_and_ground_state": ["The learned potential PET-MAD, first guess at the structure, which DFT may not use (8 atoms): 11 s on 4 vCPUs (AMD EPYC).", "r²SCAN single point, 8 runs (8 atoms): from 24 s (320 k-points, light settings) to 53 s (256 k-points, spin-polarised, light settings) on 4 vCPUs (Intel Xeon), summing to 4.9 min.", "r²SCAN single point, 4 runs (16 atoms, spin-polarised, light settings): from 17 s (128 k-points) to 36 s (192 k-points) on 16 vCPUs (Intel Xeon), summing to 1.7 min.", "r²SCAN relaxation (8 atoms, 256 k-points, 6 steps): 9 s on 16 vCPUs (AMD EPYC).", "r²SCAN single point with band energies (8 atoms, 351 k-points, bands at 282 k-points): 15 s on 16 vCPUs (Intel Xeon).", "Together these used 54 vCPU-minutes."]}}